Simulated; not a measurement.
{"formula": "Mo2CuGa5", "space_group": "P-4m2", "property": "plasma frequency and Fermi velocity", "method": {"name": "r²SCAN", "program": "The DFT code and BoltzTraP2 26.3.1", "known_error": "In our tests on 28 metals, its plasma frequencies missed the measured ones by 13% in the median and were mostly too high, most of all in the magnets Fe and FeSn, at 1.7 and 2.6 times the measured."}, "notes": ["The sums over the Fermi surface are at 300 K, without spin–orbit coupling. The plasma frequency is Drude's, unscreened. All electrons are taken to have one mean free path λ, which isn't calculated. Correlations that make electrons heavier are left out."], "caution": "Some of these results are doubtful; see the notes after them.", "structure": {"cell": {"a": 3.659, "c": 8.648}, "sites": [["Mo", "2g", 0, 0.5, 0.2618], ["Cu", "1a", 0, 0, 0], ["Ga", "1b", 0.5, 0.5, 0], ["Ga", "1c", 0.5, 0.5, 0.5], ["Ga", "1d", 0, 0, 0.5], ["Ga", "2g", 0, 0.5, 0.7808]], "relaxed_in": "r²SCAN", "starting_structure": "a calculated one from the Open Quantum Materials Database"}, "values": {"plasma_frequency_eV": 1.11, "rms_fermi_velocity_1e5_m_per_s": 2.25, "resistivity_times_mean_free_path_1e-16_ohm_m2": 117, "lowest_plasma_frequency_eV": 0.68, "highest_plasma_frequency_eV": 1.66, "resistivity_times_mean_free_path_along_best_axis_1e-16_ohm_m2": 58.8, "resistivity_times_mean_free_path_along_worst_axis_1e-16_ohm_m2": 229}, "ground_state": {"method": "r²SCAN", "program": "dft", "energy_above_hull_meV_per_atom": 4, "magnetic_order": "none"}, "notes_on_the_results": {"notes": ["The plasma frequency is 0.68 eV in the ab plane and 1.66 along c, with a root mean square of 1.11. On their own k-mesh, these sums have 0.13 states per eV and atom at the Fermi level.", "The resistivity times λ is 229 × 10⁻¹⁶ Ω m² in the ab plane and 58.8 along c, with a harmonic mean of 117.", "A check of the slopes at some points suggests that the interpolation makes the plasma frequency about 4% too low.", "In this method it has few carriers, whose number rests on a slight overlap of the bands, so these figures are only rough.", "The remaining notes are on the crystal's structure and ground state.", "The ground state's bands, in r²SCAN, touch or overlap only slightly, and that functional can close a real gap."]}, "run_times": {"this_property": ["r²SCAN single point with band energies, 2 runs (8 atoms, 384 k-points): 18 s (bands at 75 k-points) and 27 s (bands at 168 k-points) on 4 vCPUs (AMD EPYC).", "r²SCAN single point with band energies, 22 runs (8 atoms, 384 k-points): from 10 s (bands at 320 k-points) to 43 s (bands at 1,891 k-points) on 16 vCPUs (AMD EPYC), summing to 9.2 min.", "BoltzTraP2, band interpolation and Boltzmann transport, 5 runs (8 atoms, 5 bands): from 4 s (75 irreducible k-points) to 83 s (2,736 irreducible k-points) on 4 vCPUs (AMD EPYC), summing to 1.8 min.", "BoltzTraP2, band interpolation and Boltzmann transport, 2 runs (8 atoms, 5 bands): 5.5 min (7,326 irreducible k-points) and 25 min (15,134 irreducible k-points) on 32 vCPUs (AMD EPYC).", "Together these used 19 vCPU-hours."]}}